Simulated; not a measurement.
{"formula": "BaW2P2", "space_group": "I4/mmm", "property": "optical response and colour of a metal", "method": {"name": "r²SCAN", "program": "dft", "known_error": "In our tests on 21 metals, its reflectance near 633 nm missed the measured one by 4 percentage points in the median, but by 19 to 28 in copper, TiN and AuAl₂, and in an earlier test by 38 in VN."}, "notes": ["The spectrum is that of independent particles, without local fields or spin–orbit coupling. The free electrons' damping isn't calculated, but taken as 0.1 eV. The transitions between bands are smeared by 0.1 eV, and their lifetimes, which would smooth peaks and dips, are left out.", "A reflectance is a flat surface's at normal incidence, and the colour is that of its mirror reflection in daylight. They and ε are means over polarisations. The film is free-standing and has that mean ε, and the sunlight is AM1.5G. The sphere is far smaller than the wavelength, and a value for a range is a mean over photon energy.", "The lowest plasmon is taken as the first energy at which ε₁ rises through zero with an ε₂ under 2, or under 5 if that zero is sharp. The strongest peak of energy loss can lie far higher. Over 8 eV ε₁ often grazes zero, so the plasmon can be many eV wide, and another zero could have counted. Its energy hasn't been tested against measurement."], "values": {"unscreened_plasma_energy_of_free_electrons_eV": 3.0, "least_unscreened_plasma_energy_over_polarisations_eV": 1.18, "polarisation_of_plasmon_and_onset": "across c", "lowest_plasmon_eV": 18.08, "interband_onset_eV": null, "reflectance_percent": {"450 nm": 47, "550 nm": 44, "633 nm": 43, "650 nm": 44}, "permittivity_at_633_nm": {"ε1": 11, "ε2": 15}, "interband_ε2": {"0.5 eV": 20, "0.75 eV": 14, "1 eV": 9.1, "1.25 eV": 9.0, "1.5 eV": 11, "2 eV": 15, "3 eV": 20, "5 eV": 7.9}, "colour_CIELAB": {"L*": 72, "a*": 0, "b*": -3, "C*": 3}, "sunlight_absorbed_by_an_opaque_piece_percent": 56, "daylight_through_a_10_nm_film_percent": 27, "width_of_hyperbolic_range_eV": 0.0, "absorption_of_a_small_sphere_in_water_um2_per_um3": {"400 to 700 nm": 9.7, "700 to 1350 nm": 4.3}, "mean_interband_ε2_from_800_to_2500_nm": 11}, "structure": {"cell": {"a": 3.852, "c": 14.099}, "sites": [["Ba", "2a", 0, 0, 0], ["W", "4d", 0, 0.5, 0.25], ["P", "4e", 0, 0, 0.3631]], "relaxed_in": "r²SCAN", "starting_structure": "a calculated one from the Alexandria database"}, "ground_state": {"method": "r²SCAN", "program": "dft", "energy_above_hull_meV_per_atom": 79, "magnetic_order": "none"}, "notes_on_the_results": {"notes": ["The free electrons' plasma energy is 3.00 eV (3.6 across c and 1.2 along c). The plasmon is given for light polarised across c, where the crystal conducts best. That polarisation's ε₁ first rises through zero at 0.90 eV, but with an ε₂ of 14 that is too damped to count as a plasmon. The lowest zero that is sharp, or has little loss, is the plasmon at 18.08 eV.", "Up to 8 eV, the mean ε₂ of the transitions between bands has local peaks of 19 at 2.9 eV and 11 at 5.4 eV. For light polarised across c, the ε₂ of the transitions between bands is already over 1 at 0.3 eV, the lowest energy that is looked at, so no onset is given. A clear window, in which it stays under 1 just above the plasmon, is looked for only where the plasmon lies under 5 eV.", "At 633 nm, by axis, ε is 11 + 20i across c and 11 + 6.0i along c. Depending on the polarisation, it reflects 49% across c and 32% along c, a contrast of 16 points by the unrounded values.", "Between 0.5 and 5 eV, a small sphere of it in water absorbs with its most prominent peak at 4.88 eV, where its cross-section for each volume is 44 μm² per μm³ and ε is 0.03 + 7.3i for the polarisation that absorbs most. The sphere's plasmon needs ε₁ near −3.5 and a small ε₂.", "From 3.06 eV to 4.87 eV, ε₁ is negative for one polarisation and positive for another, and that is the widest of several such stretches. But to count as hyperbolic it has to be larger in size than ε₂ in both, and no such range is 0.05 eV wide. Within that stretch it comes nearest at 4.40 eV, where ε is −1.9 + 9.4i across c and 8.5 + 5.2i along c."]}, "run_times": {"this_property": ["r²SCAN single point with independent-particle optics (5 atoms, 576 k-points, 72 bands, k·p interpolation between the k-points): 50 s on 4 vCPUs (AMD EPYC)."]}}